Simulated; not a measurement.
{"formula": "Bi2OS2", "space_group": "P4/nmm", "property": "point defect", "of": {"defect": "Cr on Bi's site", "site": ["Bi", "2c", 0.25, 0.25, 0.0898]}, "method": {"name": "HSE06 supercell at one k-point, with the atoms held where r²SCAN+rVV10 left them after a search in PBEsol, and corrected for its size", "program": "VASP 6.6.1, with our DFT code for the band gap and the permittivities, and pydefect 0.10.1 for the correction", "known_error": "Twelve levels of V to Ni in five semiconductors, none an oxide or halide, lay 0.2 eV too near the valence band on average and up to 0.75."}, "notes": ["Charges from +4 to −1 were calculated, in a supercell of 80 atoms whose images lie 11.2 Å apart. There, at one mean-value k-point, away from Γ, VASP relaxed 29 defect structures with PBEsol, and then, with r²SCAN+rVV10, the best at each charge that the defect held. A relaxation stops, often at its first step in the second functional, once it is predicted to gain under 4 meV more in the first or 8 meV in the second, and that gain is counted. One that runs out of steps may have up to 50 meV left. The size correction (after Kumagai and Oba) uses a static permittivity of 27 to over 200 by axis. Of two sites it is on the one that is lowest at a charge of +3, by 0.83 eV in PBEsol. Its other charges were started only there, and on another site its levels may differ.", "Where Cr has a partly filled d or f shell, its levels are less sure, since its structures and spins are r²SCAN's, and a hybrid too can misplace such a shell.", "The remaining notes are on the crystal's structure and ground state.", "The ground state's two gaps alone don't show whether spin–orbit coupling has inverted the bands.", "Without spin–orbit coupling, the gap in r²SCAN+rVV10 of a compound of Pb, Bi or Po can be far wider than the real one, as it is in PbTe and Bi₂Te₃.", "With spin–orbit coupling a gap in r²SCAN+rVV10 is usually too narrow, unless the bands are inverted, so it needn't be nearer the real one than the gap without."], "caution": "Some of these results are doubtful; see the notes after them.", "structure": {"origin_choice": 2, "cell": {"a": 3.948, "c": 13.913}, "sites": [["Bi", "2c", 0.25, 0.25, 0.0898], ["Bi", "2c", 0.25, 0.25, 0.6331], ["O", "2a", 0.75, 0.25, 0], ["S", "2c", 0.25, 0.25, 0.3924], ["S", "2c", 0.25, 0.25, 0.8129]], "relaxed_in": "r²SCAN+rVV10", "starting_structure": "a calculated one from the Materials Project"}, "values": {"host_band_gap_eV": 1.28}, "ground_state": {"method": "r²SCAN+rVV10", "program": "our DFT code", "energy_above_hull_meV_per_atom": 0, "magnetic_order": "none"}, "notes_on_the_results": {"notes": ["VASP then ran HSE06 on six of the defect's structures and on the perfect cell, with the atoms held. Those are the states that were stable in r²SCAN or might become so, and the hybrid hasn't tested any other charge. The valence-band top is the perfect cell's highest level, moved by r²SCAN's step from its k-point to the true top, and the gap of 1.3 eV is HSE06's by our DFT code. These values leave out spin–orbit coupling, which narrows the ground state's gap by 0.59 eV.", "As the Fermi level rises through the gap, the defect's charge seems to go from +4 to −1. (+4/−1) isn't settled: at a charge of +3, a further electron may well be held like the one before it, but this method can't show by how much. Whatever that state's energy, the charges +4 and +2 cross 0.97 eV above the valence-band top and 0.31 eV below the conduction-band bottom. The charge of −1 may not be stable at all, since the state at a charge of +1 may lie lower.", "Counting from the valence-band top, the study from r²SCAN+rVV10's energies, in the same gap, has (+4/0) unsettled at 0.68 eV; (0/−1) at 0.93 eV. Not all of that study's levels are settled.", "At a charge of +4, with three unpaired electrons and 94% of the atoms' spin on one Cr, it has 4 O at 1.94 to 1.97 Å and 2 S at 2.36 to 2.75 Å, where Bi had 4 O at 2.34 Å and 4 S at 3.10 Å, and lies 1.0 Å off the site, and one S atom has moved 3.2 Å off its site. At a charge of −1, with four unpaired electrons and 93% of the atoms' spin on one Cr, it has 4 O at 2.00 Å, where Bi had 4 O at 2.34 Å and 4 S at 3.10 Å, and lies 0.9 Å off the site.", "These further numbers aren't settled. By HSE06's own states, at +4, +3, +2, +1, 0 and −1, (+4/−1) lies 0.39 eV below the conduction-band bottom, (+4/+3) lies 0.19 eV inside the conduction band and (+2/+1) lies 0.88 eV inside the conduction band.", "Places off the site weren't searched at a charge of +3, and so small an ion may lie lower at one. Only the nearest neighbours are listed, so longer bonds may be left out."]}, "run_times": {"this_property": ["Our DFT code, r²SCAN single point, 2 runs (10 atoms): 5 s (50 k-points) and 6 s (196 k-points) on 4 vCPUs.", "Our DFT code, r²SCAN single point with band energies, 7 runs (10 atoms): from 5 s (50 k-points, bands at 7 k-points) to 9 s (50 k-points, bands at 10 k-points) on 4 vCPUs, summing to 52 s.", "Our DFT code, HSE06 single point with band energies (10 atoms, 98 k-points, bands at 2 k-points): 31 s on 16 vCPUs (AMD EPYC).", "Our DFT code, r²SCAN DFPT Γ-point phonons, permittivity and Born charges with their ground state (10 atoms, 128 k-points, 672-point k-mesh for the field's response in a reduced basis): 4.5 min on 16 vCPUs (AMD EPYC).", "Our DFT code, r²SCAN DFPT Γ-point phonons with their ground state (10 atoms, 400 k-points): 4.0 min on 16 vCPUs (AMD EPYC).", "pydefect, finite-size charge corrections, 35 runs: 2 to 4 s each on 4 vCPUs, summing to 1.8 min.", "Its runs, timed or not, include those on the perfect crystal, and the semilocal search for the defect's structures."]}}